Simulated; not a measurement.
{"formula": "RbNi2Se3", "space_group": "R-3m", "property": "effective masses", "method": {"name": "r²SCAN without spin–orbit coupling or phonons, as the bare bands' conductivity masses, averaged over each edge's carriers at 300 K", "program": "The DFT code and BoltzTraP2 26.3.1", "known_error": "We have no test on the edges of a gap that may lie between d levels, whose masses depend strongly on the functional."}, "notes": ["A carrier's mass is the harmonic mean over directions.", "The distance to the next band is the least at one k-point, among the states within 0.1 eV of the edge.", "Coordinates of k are in the reciprocal axes of the conventional cell."], "caution": "Some of these results are doubtful; see the notes after them.", "values": {"electron_mass_mₑ": 0.4, "electron_masses_by_direction_mₑ": {"in the ab plane": 0.31, "along c": 0.94}, "electron_density_of_states_mass_mₑ": 0.9, "effective_density_of_conduction_states_at_300_K_per_cm3": 2.1e+19, "conduction_bottom_at": "zone-boundary point k = (0, 0.5, 1)", "distance_to_the_next_conduction_band_eV": 0.36, "hole_mass_mₑ": 2.2, "hole_masses_by_direction_mₑ": {"in the ab plane": 1.7, "along c": 4.2}, "hole_density_of_states_mass_mₑ": 8.3, "effective_density_of_valence_states_at_300_K_per_cm3": 6e+20, "valence_top_at": "zone-boundary point k = (0, 0.5, 1)", "distance_to_the_next_valence_band_eV": 0.0}, "structure": {"cell": {"a": 6.986, "c": 20.588}, "sites": [["Rb", "6c", 0, 0, 0.1986], ["Ni", "3a", 0, 0, 0], ["Ni", "9e", 0.5, 0, 0], ["Se", "18h", 0.1619, 0.8381, 0.6088]], "relaxed_in": "r²SCAN", "starting_structure": "a calculated one, made by putting other elements into a structure from the Materials Project or the Crystallography Open Database and relaxing it with the learned potential PET-OMat"}, "ground_state": {"method": "r²SCAN", "program": "dft", "energy_above_hull_meV_per_atom": 2, "magnetic_order": "none"}, "notes_on_the_results": {"notes": ["HSE06 puts the valence top near k = (0.17, 0.42, 1), so the holes' masses may differ from these.", "The gap of these bands, 0.54 eV, is well under HSE06's with spin–orbit coupling, 0.97, but HSE06 can overstate the gaps of such compounds, so either may be the nearer.", "The remaining notes are on the crystal's structure and ground state.", "At its size, the gap in r²SCAN is typically 20 to 40% too narrow, by our tests, and can be under half the real one."]}, "run_times": {"this_property": ["r²SCAN single point with band energies, 2 runs (12 atoms, 108 k-points): 19 s (bands at 1 k-point) and 31 s (bands at 28 k-points) on 4 vCPUs (Intel Xeon).", "r²SCAN single point with band energies, 5 runs (12 atoms, 108 k-points): from 10 s (bands at 158 k-points) to 25 s (bands at 320 k-points) on 16 vCPUs, summing to 90 s.", "BoltzTraP2, band interpolation and Boltzmann transport (12 atoms, 7 bands, 671 irreducible k-points): 14 s on 4 vCPUs (AMD EPYC).", "Together these used 28 vCPU-minutes."]}}